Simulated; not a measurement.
{"formula": "BaSrCa2Au", "space_group": "P4/mmm", "property": "orbital make-up of the electronic states", "method": {"name": "r²SCAN, with Löwdin's projections of the states", "program": "our DFT code", "known_error": "In our tests on 61 crystals, our DFT code and VASP agreed within 0.05 eV on a centre and 1 point on a share nine times in ten, but another choice of orbitals often changes a share by 10 to 60% of itself, and typically moves a centre by 0.1 eV, or by 0.3 for an early metal's d and 0.7 for a metal's p."}, "notes": ["Our DFT code projects the states on free atoms' orbitals, made orthogonal by Löwdin's method, and our own script averages over energy, so counts and shares are approximate.", "A shell's centre is the mean energy of the middle 80% of its filled states, over all its element's atoms, and its marks are the means around their 10% and 90% points. Its count includes its share of the bonds, so a formally empty shell has one too.", "Energies are from the Fermi level, and states are counted down to −12 eV, or −17 for Ba 5p. A shell may have gaps between its marks, so its centre is a mean and needn't be a level. Weight in a distant band can pull a mark far out, and the centre too.", "Densities of states are of both spins, and are converged to about 5%, except beside narrow peaks and in dips. Those at the Fermi level are averaged over about 0.1 eV, so beside a steep edge they take in its tail.", "The rest of the states lies in shells that aren't named, such as most elements' outer s, or in no orbital, as between the atoms. Most metals' empty p shells aren't projected on, so their neighbours' counts and shares take in part of that weight.", "The empty d shells of Ba, Sr and Ca are projected on for the shares, and not for the counts.", "The d shells of Ba, Sr and Ca are wide enough to take in part of the neighbours' states, so their weight at the Fermi level can be too high.", "These states are calculated without spin–orbit coupling, which would split Au 5d and Ba 5p."], "structure": {"cell": {"a": 5.951, "c": 6.295}, "sites": [["Ba", "1a", 0, 0, 0], ["Sr", "1c", 0.5, 0.5, 0], ["Ca", "2e", 0, 0.5, 0.5], ["Au", "1b", 0, 0, 0.5]], "relaxed_in": "r²SCAN", "starting_structure": "a calculated one from the Alexandria database"}, "values": {"filled_shells": {"Ba 5p": {"electrons_per_atom": 6.0, "centre_eV": -14.3, "lower_mark_eV": -14.4, "upper_mark_eV": -14.3}, "Au 5d": {"electrons_per_atom": 9.8, "centre_eV": -5.07, "lower_mark_eV": -5.2, "upper_mark_eV": -5.0}}, "states_at_the_fermi_level_per_eV_per_atom": 0.73, "mean_states_per_eV_per_atom_in_ranges_from_the_fermi_level": {"−1.5 to 0 eV": 0.65, "−0.3 to 0 eV": 0.77, "0 to 0.3 eV": 0.86, "0 to 1.5 eV": 1.38}, "shares_at_the_fermi_level_percent": {"Ba 5d": 26, "Sr 4d": 23, "Ca 3d": 21, "Au 5d": 1, "the rest": 29}, "states_at_the_fermi_level_per_eV_per_atom_of_its_element": {"Ba 5d": 0.95, "Sr 4d": 0.84, "Ca 3d": 0.38, "Au 5d": 0.028}}, "ground_state": {"method": "r²SCAN", "program": "our DFT code", "energy_above_hull_meV_per_atom": 59, "magnetic_order": "none"}, "notes_on_the_results": {"notes": ["Within 1.5 eV of the Fermi level the density of states, per eV and atom and averaged over about 0.1 eV, is highest (1.73) at +1.00 eV. Within 1.5 eV of the Fermi level it is lowest (0.28) at the lower end of that range."]}, "run_times": {"this_property": ["Our DFT code, r²SCAN single point with density of states, 2 runs (5 atoms, 6×6×6 k-mesh, 11×11×11 k-mesh for the density of states): 44 to 51 s each on 4 vCPUs (Intel Xeon).", "Of these, the runs added for the analysis of the shells (methods run: r²SCAN) used 2.9 vCPU-minutes.", "Of these, the runs added for the analysis of the Fermi level (methods run: r²SCAN) used 3.4 vCPU-minutes.", "A calculation may also rest on runs that weren't added for it."]}}